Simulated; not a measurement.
{"formula": "Gd6Mg23C", "space_group": "Fm-3m", "property": "Mössbauer parameters", "of": {"nucleus": "155Gd"}, "method": {"name": "r²SCAN", "program": "dft", "known_error": "In our tests its isomer shifts missed 17 measured ones by 0.02 mm/s on average, of a range of 0.7."}, "notes": ["The parameters are for atoms at rest. Velocities are for the γ ray of 86.5 keV. The coupling is eQVzz, for the ground level's tabulated quadrupole moment Q of +1270 mb (Stone, IAEA, INDC(NDS)-0833, 2021).", "The isomer shift is against a source in SmPd₃, from the density at the nucleus by a straight line that is fitted to the measured shifts of 17 sites. Thirteen of those sites are in closely related silicides, and none is in an oxide. In our tests on three metals, Vzz was 0.4 to 1.6 times the measured one.", "Spin–orbit coupling is left out, which can move the gradients at and beside Gd. In our tests it moved some heavy elements' by next to nothing, and Bi's in Bi₂Se₃ by over half.", "The gradients are those of the magnetic state, whose order, uneven filling of the orbitals or slight distortion can give a site a gradient or an asymmetry that the structure's symmetry forbids.", "The remaining notes are on the crystal's structure and ground state.", "r²SCAN can choose the wrong magnetic order in a metal."], "caution": "The crystal's structure or ground state is in some doubt; see the notes after the results.", "values": {"sites": {"Gd": {"isomer_shift_mm_per_s": 0.38, "quadrupole_coupling_mm_per_s": -3.22, "Vzz_1e21_V_per_m2": -7.31, "asymmetry": 0.01, "Vzz_axis": "along ⟨100⟩ (towards a neighbouring C)"}}}, "structure": {"cell": {"a": 14.257}, "sites": [["Gd", "24e", 0.3213, 0, 0], ["Mg", "4a", 0, 0, 0], ["Mg", "24d", 0, 0.25, 0.25], ["Mg", "32f", 0.12, 0.12, 0.12], ["Mg", "32f", 0.329, 0.329, 0.329], ["C", "4b", 0.5, 0.5, 0.5]], "relaxed_in": "r²SCAN", "starting_structure": "a measured one from the Crystallography Open Database"}, "ground_state": {"method": "r²SCAN", "program": "dft", "energy_above_hull_meV_per_atom": 0, "magnetic_order": "antiferromagnetic"}, "notes_on_the_results": {"notes": ["No hyperfine field is given, since in our tests at Eu and Gd its contact part was 3 to 8 times the whole measured field.", "The remaining notes are on the crystal's structure and ground state.", "In its magnetic order, a distortion strains the crystal by up to 0.3%, which is averaged out in the structure that is given."]}, "run_times": {"this_property": ["r²SCAN single point with electric field gradients, 2 runs (60 atoms, spin-polarised): 3.0 min (36 k-points) and 7.1 min (72 k-points) on 16 vCPUs (AMD EPYC)."]}}